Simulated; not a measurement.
{"formula": "Li8CdGa2", "space_group": "R-3m", "property": "electric field gradients and quadrupole couplings", "method": {"name": "r²SCAN", "program": "dft", "known_error": "In our tests on 74 crystals, 83 quadrupole couplings of various elements lay typically 10% from the measured ones, and within 25% four times in five, though small ones can be far off."}, "notes": ["The gradients are for atoms at rest. Vzz is the tensor's principal value of largest size. A coupling is the size of eQVzz/h, for the isotope's tabulated quadrupole moment Q (Stone, IAEA, INDC(NDS)-0833, 2021). A site's number counts its element's sites in the structure's order."], "caution": "Some of these results are doubtful; see the notes after them.", "structure": {"cell": {"a": 4.557, "c": 30.408}, "sites": [["Li", "6c", 0, 0, 0.0939], ["Li", "6c", 0, 0, 0.1792], ["Li", "6c", 0, 0, 0.2679], ["Li", "6c", 0, 0, 0.3678], ["Cd", "3a", 0, 0, 0], ["Ga", "6c", 0, 0, 0.4581]], "relaxed_in": "r²SCAN", "starting_structure": "a calculated one from the Open Quantum Materials Database"}, "values": {"sites": {"Li1": {"Vzz_1e21_V_per_m2": 0.07, "asymmetry": 0.0, "isotope": "7Li", "quadrupole_coupling_size_MHz": 0.067, "highest_NQR_line_MHz": 0.034}, "Li2": {"Vzz_1e21_V_per_m2": 0.09, "asymmetry": 0.0, "isotope": "7Li", "quadrupole_coupling_size_MHz": 0.087, "highest_NQR_line_MHz": 0.044}, "Li3": {"Vzz_1e21_V_per_m2": -0.03}, "Li4": {"Vzz_1e21_V_per_m2": -0.06, "asymmetry": 0.0, "isotope": "7Li", "quadrupole_coupling_size_MHz": 0.059, "highest_NQR_line_MHz": 0.029}, "Cd": {"Vzz_1e21_V_per_m2": null}, "Ga": {"Vzz_1e21_V_per_m2": -1.49, "asymmetry": 0.0, "Vzz_axis": "along c (along its bonds to Ga and Li)", "isotope": "69Ga", "quadrupole_coupling_size_MHz": 6.18, "highest_NQR_line_MHz": 3.09}}}, "ground_state": {"method": "r²SCAN", "program": "dft", "energy_above_hull_meV_per_atom": 11, "magnetic_order": "none"}, "notes_on_the_results": {"notes": ["In 10²¹ V/m², Vzz comes out as −0.33 (asymmetry 0.00) at Cd. That isn't given as a value, since it changes much with the k-points.", "At Ga, a coarser mesh of k-points changes the gradient by 24%.", "By Löwdin's projections, Ga's p orbital along the axis of Vzz holds 0.96 electrons, and the two across it 1.06 each on average. These counts move charge from anions to cations, so they compare only between sites with like neighbours, and to about 0.03 electron. In our tests an imbalance of under 0.2 electron followed the gradient poorly.", "At Li1, Li2, Li3 and Li4, a coarser mesh of k-points may change the gradient by up to a quarter, or by 0.04 × 10²¹ V/m² where it is small.", "At Li3 the asymmetry comes out as 0.00, and 7Li's coupling and highest NQR line as 0.025 and 0.012 MHz. Only Vzz is given as a value, and it shows only that the gradient is near zero, since in a metal so small a one may be mostly the k-mesh's noise."]}, "run_times": {"this_property": ["r²SCAN single point with electric field gradients (11 atoms, 1,323 k-points): 14 s on 16 vCPUs (Intel Xeon).", "r²SCAN single point with electric field gradients (11 atoms, 578 k-points): 13 s on 4 vCPUs (Intel Xeon).", "r²SCAN single point (11 atoms, 578 k-points): 26 s on 4 vCPUs (Intel Xeon).", "Together these used 6.3 vCPU-minutes."]}}